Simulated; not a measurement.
{"formula": "EuPS3", "space_group": "P2_1/c", "property": "infrared spectrum", "method": {"name": "r²SCAN, from the harmonic vibrations at Γ and the Born charges, with those charges from Berry phases, and with the electronic permittivity in HSE06", "program": "dft", "known_error": "In our tests of r²SCAN on 200 measured infrared and Raman lines of 41 crystals, half of the frequencies were within 1.6% and nine in ten within 7%, soft ones worst, but no intensity was compared with a measurement; none of those tests was on a magnet."}, "notes": ["In our tests HSE06's electronic permittivity was 5% below the measured one in MnO, but 20 and 51% above it in two compounds of Eu.", "By symmetry, the optical modes are 15Ag + 15Bg, seen in Raman spectra alone; and 14Au + 13Bu, seen in infrared spectra alone.", "Only a few kinds of bond are examined in naming a mode's motion, so it may also stretch others.", "The lines are at their harmonic, transverse frequencies. Stability away from Γ wasn't calculated. Intensities are areas, averaged over directions and for a mole of the formula as it's written. A relative one has the largest as 100, and is null where symmetry forbids the line. Brackets give the direction of the field that is absorbed. Only the main shares of the kinetic energy are given.", "The remaining notes are on the crystal's structure and ground state.", "r²SCAN can make the volume of a compound of divalent Eu 5% too small.", "r²SCAN puts europium's filled 4f states too high, so the real gap may be much wider than r²SCAN's.", "r²SCAN can choose the wrong magnetic order, or give one to a crystal that really has none."], "structure": {"cell": {"a": 6.634, "b": 7.555, "c": 11.288, "beta": 124.29}, "sites": [["Eu", "4e", 0.2073, 0.1163, 0.2494], ["P", "4e", 0.132, 0.6071, 0.0661], ["S", "4e", 0.0856, 0.1989, 0.9397], ["S", "4e", 0.2812, 0.6874, 0.9599], ["S", "4e", 0.369, 0.4995, 0.2609]], "relaxed_in": "r²SCAN", "starting_structure": "a measured one from the Crystallography Open Database"}, "values": {"infrared_active_lines": 27, "strongest_line_cm-1": 569, "its_intensity_km_per_mol": 358, "total_intensity_km_per_mol": 1298, "highest_polar_longitudinal_frequency_cm-1": 617, "lines": [{"frequency_cm-1": 58, "symmetry": "Bg", "relative_intensity": null, "raman_active": true, "kinetic_energy": "Eu 86%"}, {"frequency_cm-1": 61, "symmetry": "Ag", "relative_intensity": null, "raman_active": true, "kinetic_energy": "Eu 85%"}, {"frequency_cm-1": 66, "symmetry": "Ag", "relative_intensity": null, "raman_active": true, "kinetic_energy": "Eu 91%"}, {"frequency_cm-1": 68, "symmetry": "Au (∥ b)", "relative_intensity": 0, "raman_active": false, "kinetic_energy": "Eu 76%, S 16%"}, {"frequency_cm-1": 69, "symmetry": "Au (∥ b)", "relative_intensity": 0, "raman_active": false, "kinetic_energy": "Eu 91%"}, {"frequency_cm-1": 69, "symmetry": "Bu (⊥ b)", "relative_intensity": 3, "raman_active": false, "kinetic_energy": "Eu 71%, S 21%"}, {"frequency_cm-1": 70, "symmetry": "Ag", "relative_intensity": null, "raman_active": true, "kinetic_energy": "Eu 97%"}, {"frequency_cm-1": 78, "symmetry": "Bg", "relative_intensity": null, "raman_active": true, "kinetic_energy": "Eu 83%"}, {"frequency_cm-1": 90, "symmetry": "Bg", "relative_intensity": null, "raman_active": true, "kinetic_energy": "Eu 95%"}, {"frequency_cm-1": 101, "symmetry": "Bu (⊥ b)", "relative_intensity": 14, "raman_active": false, "kinetic_energy": "Eu 52%, S 38%"}, {"frequency_cm-1": 103, "symmetry": "Au (∥ b)", "relative_intensity": 9, "raman_active": false, "kinetic_energy": "S 50%, Eu 37%", "motion": "shifts P₂S₆ groups"}, {"frequency_cm-1": 107, "symmetry": "Bg", "relative_intensity": null, "raman_active": true, "kinetic_energy": "S 73%, Eu 21%", "motion": "turns P₂S₆ groups"}, {"frequency_cm-1": 107, "symmetry": "Ag", "relative_intensity": null, "raman_active": true, "kinetic_energy": "S 87%", "motion": "turns P₂S₆ groups"}, {"frequency_cm-1": 108, "symmetry": "Bu (⊥ b)", "relative_intensity": 13, "raman_active": false, "kinetic_energy": "S 45%, Eu 39%, P 16%", "motion": "stretches Eu–S"}, {"frequency_cm-1": 110, "symmetry": "Bu (⊥ b)", "relative_intensity": 2, "raman_active": false, "kinetic_energy": "S 63%, P 26%", "motion": "shifts P₂S₆ groups"}, {"frequency_cm-1": 114, "symmetry": "Au (∥ b)", "relative_intensity": 5, "raman_active": false, "kinetic_energy": "S 58%, P 23%, Eu 19%", "motion": "shifts P₂S₆ groups"}, {"frequency_cm-1": 126, "symmetry": "Au (∥ b)", "relative_intensity": 2, "raman_active": false, "kinetic_energy": "S 63%, P 25%", "motion": "shifts P₂S₆ groups"}, {"frequency_cm-1": 138, "symmetry": "Au (∥ b)", "relative_intensity": 1, "raman_active": false, "kinetic_energy": "S 86%", "motion": "bends P₂S₆ groups"}, {"frequency_cm-1": 138, "symmetry": "Ag", "relative_intensity": null, "raman_active": true, "kinetic_energy": "S 85%", "motion": "turns P₂S₆ groups"}, {"frequency_cm-1": 139, "symmetry": "Bu (⊥ b)", "relative_intensity": 9, "raman_active": false, "kinetic_energy": "S 84%", "motion": "bends P₂S₆ groups"}, {"frequency_cm-1": 141, "symmetry": "Bg", "relative_intensity": null, "raman_active": true, "kinetic_energy": "S 80%", "motion": "turns P₂S₆ groups"}, {"frequency_cm-1": 149, "symmetry": "Ag", "relative_intensity": null, "raman_active": true, "kinetic_energy": "S 86%", "motion": "turns P₂S₆ groups"}, {"frequency_cm-1": 150, "symmetry": "Bg", "relative_intensity": null, "raman_active": true, "kinetic_energy": "S 96%", "motion": "turns P₂S₆ groups"}, {"frequency_cm-1": 168, "symmetry": "Au (∥ b)", "relative_intensity": 2, "raman_active": false, "kinetic_energy": "S 94%", "motion": "bends P₂S₆ groups"}, {"frequency_cm-1": 173, "symmetry": "Bu (⊥ b)", "relative_intensity": 3, "raman_active": false, "kinetic_energy": "S 96%", "motion": "bends P₂S₆ groups"}, {"frequency_cm-1": 182, "symmetry": "Au (∥ b)", "relative_intensity": 0, "raman_active": false, "kinetic_energy": "S 97%", "motion": "bends P₂S₆ groups"}, {"frequency_cm-1": 186, "symmetry": "Bu (⊥ b)", "relative_intensity": 2, "raman_active": false, "kinetic_energy": "S 97%", "motion": "bends P₂S₆ groups"}, {"frequency_cm-1": 192, "symmetry": "Ag", "relative_intensity": null, "raman_active": true, "kinetic_energy": "S 92%", "motion": "bends P₂S₆ groups"}, {"frequency_cm-1": 195, "symmetry": "Bg", "relative_intensity": null, "raman_active": true, "kinetic_energy": "S 91%", "motion": "bends P₂S₆ groups"}, {"frequency_cm-1": 202, "symmetry": "Ag", "relative_intensity": null, "raman_active": true, "kinetic_energy": "S 94%", "motion": "bends P₂S₆ groups"}, {"frequency_cm-1": 207, "symmetry": "Bg", "relative_intensity": null, "raman_active": true, "kinetic_energy": "S 96%", "motion": "bends P₂S₆ groups"}, {"frequency_cm-1": 214, "symmetry": "Ag", "relative_intensity": null, "raman_active": true, "kinetic_energy": "S 95%", "motion": "bends P₂S₆ groups"}, {"frequency_cm-1": 215, "symmetry": "Bg", "relative_intensity": null, "raman_active": true, "kinetic_energy": "S 92%", "motion": "bends P₂S₆ groups"}, {"frequency_cm-1": 224, "symmetry": "Au (∥ b)", "relative_intensity": 0, "raman_active": false, "kinetic_energy": "S 90%", "motion": "bends P₂S₆ groups"}, {"frequency_cm-1": 231, "symmetry": "Bu (⊥ b)", "relative_intensity": 10, "raman_active": false, "kinetic_energy": "S 87%", "motion": "bends P₂S₆ groups"}, {"frequency_cm-1": 246, "symmetry": "Bu (⊥ b)", "relative_intensity": 7, "raman_active": false, "kinetic_energy": "S 89%", "motion": "bends P₂S₆ groups"}, {"frequency_cm-1": 247, "symmetry": "Au (∥ b)", "relative_intensity": 0, "raman_active": false, "kinetic_energy": "S 91%", "motion": "bends P₂S₆ groups"}, {"frequency_cm-1": 256, "symmetry": "Ag", "relative_intensity": null, "raman_active": true, "kinetic_energy": "S 80%, P 19%", "motion": "bends P₂S₆ groups"}, {"frequency_cm-1": 257, "symmetry": "Bg", "relative_intensity": null, "raman_active": true, "kinetic_energy": "S 81%, P 19%", "motion": "bends P₂S₆ groups"}, {"frequency_cm-1": 267, "symmetry": "Ag", "relative_intensity": null, "raman_active": true, "kinetic_energy": "S 83%, P 16%", "motion": "bends P₂S₆ groups"}, {"frequency_cm-1": 270, "symmetry": "Bg", "relative_intensity": null, "raman_active": true, "kinetic_energy": "S 85%", "motion": "bends P₂S₆ groups"}, {"frequency_cm-1": 277, "symmetry": "Bu (⊥ b)", "relative_intensity": 11, "raman_active": false, "kinetic_energy": "S 56%, P 43%", "motion": "bends P₂S₆ groups"}, {"frequency_cm-1": 281, "symmetry": "Au (∥ b)", "relative_intensity": 16, "raman_active": false, "kinetic_energy": "S 58%, P 41%", "motion": "bends P₂S₆ groups"}, {"frequency_cm-1": 375, "symmetry": "Bg", "relative_intensity": null, "raman_active": true, "kinetic_energy": "S 81%, P 19%", "motion": "stretches P–P"}, {"frequency_cm-1": 377, "symmetry": "Ag", "relative_intensity": null, "raman_active": true, "kinetic_energy": "S 80%, P 20%", "motion": "stretches P–P"}, {"frequency_cm-1": 439, "symmetry": "Au (∥ b)", "relative_intensity": 14, "raman_active": false, "kinetic_energy": "S 77%, P 23%", "motion": "stretches P–S symmetrically"}, {"frequency_cm-1": 442, "symmetry": "Bu (⊥ b)", "relative_intensity": 13, "raman_active": false, "kinetic_energy": "S 79%, P 21%", "motion": "stretches P–S symmetrically"}, {"frequency_cm-1": 550, "symmetry": "Ag", "relative_intensity": null, "raman_active": true, "kinetic_energy": "P 74%, S 26%", "motion": "stretches P–S"}, {"frequency_cm-1": 550, "symmetry": "Bg", "relative_intensity": null, "raman_active": true, "kinetic_energy": "P 76%, S 24%", "motion": "stretches P–S"}, {"frequency_cm-1": 567, "symmetry": "Ag", "relative_intensity": null, "raman_active": true, "kinetic_energy": "P 67%, S 33%", "motion": "stretches P–S antisymmetrically"}, {"frequency_cm-1": 569, "symmetry": "Bu (⊥ b)", "relative_intensity": 100, "raman_active": false, "kinetic_energy": "P 61%, S 39%", "motion": "stretches P–S antisymmetrically"}, {"frequency_cm-1": 574, "symmetry": "Bg", "relative_intensity": null, "raman_active": true, "kinetic_energy": "P 65%, S 35%", "motion": "stretches P–S antisymmetrically"}, {"frequency_cm-1": 575, "symmetry": "Au (∥ b)", "relative_intensity": 26, "raman_active": false, "kinetic_energy": "P 61%, S 39%", "motion": "stretches P–S antisymmetrically"}, {"frequency_cm-1": 587, "symmetry": "Ag", "relative_intensity": null, "raman_active": true, "kinetic_energy": "P 65%, S 35%", "motion": "stretches P–S antisymmetrically"}, {"frequency_cm-1": 598, "symmetry": "Bu (⊥ b)", "relative_intensity": 67, "raman_active": false, "kinetic_energy": "P 62%, S 38%", "motion": "stretches P–S antisymmetrically"}, {"frequency_cm-1": 601, "symmetry": "Bg", "relative_intensity": null, "raman_active": true, "kinetic_energy": "P 65%, S 35%", "motion": "stretches P–S antisymmetrically"}, {"frequency_cm-1": 601, "symmetry": "Au (∥ b)", "relative_intensity": 33, "raman_active": false, "kinetic_energy": "P 61%, S 39%", "motion": "stretches P–S antisymmetrically"}]}, "ground_state": {"method": "r²SCAN", "program": "dft", "energy_above_hull_meV_per_atom": 0, "magnetic_order": "ferromagnetic"}, "notes_on_the_results": {"notes": ["The Born charges, as means over directions and each element's atoms, are 2.41 for Eu, 2.15 for P and −1.52 for S. A line's dipole needn't follow from the mean Born charges, since their principal values run from 1.24 to 2.70 for P and from −2.34 to −0.94 for S."]}, "run_times": {"this_property": ["r²SCAN finite-difference Γ-point phonons with their ground state (20 atoms, 54 k-points, spin-polarised): 11 min on 16 vCPUs (AMD EPYC).", "r²SCAN single point with Berry-phase polarisation, 31 runs (20 atoms, 120 k-points, spin-polarised): 25 to 82 s each on 16 vCPUs (AMD EPYC), summing to 30 min.", "HSE06 single point (20 atoms, 24 k-points, spin-polarised): 49 s on 16 vCPUs (AMD EPYC).", "HSE06 DFPT permittivity and Born charges with their ground state (20 atoms, 24 k-points, further k-points of its own for the field's response, spin-polarised): 9.6 min on 32 vCPUs (AMD EPYC).", "Together these used 16 vCPU-hours."]}}